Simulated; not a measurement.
{"formula": "NbMn4Ni15", "space_group": "P4/mmm", "property": "magnetocrystalline anisotropy and orbital moments", "method": {"name": "r²SCAN with spin–orbit coupling, in the projected form, by second variation, summed by tetrahedra", "program": "dft", "known_error": "On 20 ferromagnetic metals in our tests, given their measured structures and orders, it had the measured easy direction for 16 and the anisotropy constant within a factor of two for 10, but another order can reverse its sign. r²SCAN has no unique form for spins that can tilt. On 60 random magnets with small cells, in the DFT code but with smearing, older PAW data and coarser k-meshes, the spin–orbit part in its multicollinear form, which we trust less, differed from the projected form's by a median of 21%, and had the other sign for 6. In the projected form, second variation came within 10% of self-consistent runs for 56 of the 58 of those that had both."}, "notes": ["These values belong to the calculated collinear order, which may well not be the real one, and another order would have others.", "The anisotropy is for 0 K, and includes the dipolar energy. We haven't tested the orbital moments against measurements.", "An element's sites are numbered as they come in the structure.", "The remaining notes are on the crystal's structure and ground state.", "r²SCAN can give a metal moments that are too large, or that the real one lacks, and can choose the wrong order."], "caution": "The crystal's structure or ground state is in some doubt; see the notes after the results.", "values": {"anisotropy_constant_MJ_per_m3": -0.059, "anisotropy_energy_meV_per_magnetic_atom": -0.006, "easy_plane_at_right_angles_to": "c", "direction_is_clear_of_the_k_point_error": true, "field_that_turns_it_out_of_the_plane_T": 0.13, "spin_magnetisation_T": 1.13, "orbital_moments_μB": {"spins along c": {"Nb": 0.001, "Mn1": 0.014, "Mn2": 0.013, "Ni1": 0.002, "Ni2": 0.037, "Ni3": 0.032, "Ni4": 0.038, "Ni5": 0.015, "Ni6": 0.038}, "spins along a": {"Nb": 0.002, "Mn1": 0.014, "Mn2": 0.012, "Ni1": 0.001, "Ni2": 0.036, "Ni3": 0.035, "Ni4": 0.039, "Ni5": 0.012, "Ni6": 0.037}}}, "structure": {"cell": {"a": 3.576, "c": 17.782}, "sites": [["Nb", "1a", 0, 0, 0], ["Mn", "2g", 0, 0, 0.205], ["Mn", "2g", 0, 0, 0.4014], ["Ni", "1c", 0.5, 0.5, 0], ["Ni", "2e", 0, 0.5, 0.5], ["Ni", "2h", 0.5, 0.5, 0.2018], ["Ni", "2h", 0.5, 0.5, 0.4009], ["Ni", "4i", 0, 0.5, 0.1027], ["Ni", "4i", 0, 0.5, 0.3023]], "relaxed_in": "r²SCAN", "starting_structure": "a calculated one from the Alexandria database"}, "ground_state": {"method": "r²SCAN", "program": "dft", "energy_above_hull_meV_per_atom": 9, "magnetic_order": "ferromagnetic", "kind_of_order_is_decided_in_this_method": false}, "notes_on_the_results": {"notes": ["Spin–orbit coupling is added to the collinear state by second variation. In r²SCAN the spin moments within atomic spheres are Nb −0.07, Mn1 3.65, Mn2 3.54, Ni2 0.74, Ni3 0.67, Ni4 0.75, Ni5 0.30, Ni6 0.75 μB. The magnetic atoms are taken to be those of Mn1, Mn2, Ni2, Ni3, Ni4 and Ni6.", "The spins lie in the plane at right angles to c. Along c they cost 0.0060 meV per magnetic atom more, so K = −0.059 MJ/m³, to within about 0.009 from the k-points and how they are summed.", "In meV per magnetic atom, the energy along a less that along c is made of +0.0046 from spin–orbit coupling in second variation with smearing, +0.0019 from removing the smearing and −0.0125 from the dipolar fields between the atoms (without a sample's shape). Half the change in each element's spin–orbit energy is Nb −0.0029, Mn +0.0024, Ni +0.0055. That splits what two elements cause together equally between them, and would add up to the first part if second order were exact.", "Orbital moments are means over a site's atoms, projected on orthogonalised (Löwdin) atomic orbitals, in second variation, and positive where parallel to the atom's spin.", "As a magnet it has no easy axis, and so no magnetic hardness.", "The dipolar part is summed over the spin density of the run without spin–orbit coupling. It leaves out each atom's field on itself, taking an atom to be all the points that lie nearest to it.", "In its projected form, r²SCAN sees the spin density only along the direction that is being tested, so a tilt of the spins away from that direction has no exchange field.", "The finest k-mesh has 2,904 points. The directions' energies are summed on it by tetrahedra, which have no smearing but converge more slowly with the k-mesh. The density, the spin and orbital moments and the elements' shares have a Gaussian smearing of 0.1 eV. The PAW data and the cutoff, of 528 eV, are the defaults of the DFT code.", "The remaining notes are on the crystal's structure and ground state.", "The magnetic order is undecided, since the lowest states are too close to rank with confidence."]}, "run_times": {"this_property": ["r²SCAN single point (20 atoms, 363 k-points, spin-polarised): 81 s on 8 vCPUs (Intel Xeon).", "NumPy and SciPy, dipolar sum over the spin density: 16 s on 8 vCPUs (Intel Xeon).", "r²SCAN single point with force-theorem magnetic anisotropy, continued from the converged state (20 atoms, 363 k-points, 2,904-point k-mesh for the non-self-consistent bands, spin-polarised): 20 min on 8 vCPUs (Intel Xeon).", "Together these used 2.9 vCPU-hours."]}}